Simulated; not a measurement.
{"formula": "CaCo2In9", "space_group": "P6/mmm", "property": "relaxed structure and formation energy", "method": {"name": "r²SCAN", "program": "dft", "known_error": "On magnetic metals in our tests, it missed measured formation enthalpies by 0.08 eV per atom and volumes by 2% on average. Its competing phases and elements may have used any of our builds. Put on one zero, their energies agreed within 0.13 meV per atom in nine of ten, but about one magnetic run in fifty ended in another state."}, "notes": ["A learned potential took the relaxation's first steps, and DFT finished it. No distortion of lower symmetry was looked for, except any that an order of spins or orbitals brings, so the crystal may be unstable against one.", "The hull is built from a list of measured and predicted phases of these elements, in the same method. Most of those were relaxed by a learned potential and then loosely by DFT, which in a few left the potential's cell as it was.", "In our tests the cohesive energies of 22 transition metals missed by 0.4 eV per atom on average, and a compound carries its elements' errors in proportion.", "The states at the Fermi level are averaged over about 0.1 eV.", "A label such as In1 counts that element's sites, in the structure's order.", "Our list of phases has no other structure of this formula, so none was compared.", "r²SCAN puts the magnetic metals Cr, Fe and Co too low in energy beside many of their compounds, so one that has been made can seem unstable, most of all where that element is among its competing phases. In our tests, the formation energies of CoSb, Co₂P, Zr₂Co, HfCo₂, FeGe, FeSi and Cr₃Si lay about 0.1 to 0.2 eV per atom above measured ones, but those of Pt's alloys with Cr or Fe (CrPt₃, FePt, FePt₃ and Fe₃Pt) lay about as far below."], "caution": "Some of these results are doubtful; see the notes after them.", "values": {"formation_energy_eV_per_atom": -0.105, "energy_above_hull_meV_per_atom": 51, "cohesive_energy_eV_per_atom": 2.87, "band_gap_eV": 0.0, "states_at_fermi_level_per_eV_per_atom": 0.31, "unenhanced_sommerfeld_coefficient_mJ_per_K2_per_mol_of_atoms": 0.73, "density_g_per_cm3": 7.22, "volume_Å3_per_atom": 22.84, "magnetic_order": "antiferromagnetic", "kind_of_order_is_decided_in_this_method": false, "net_moment_μB_per_formula_unit": 0.0, "dimensions_of_bonding": 3, "is_polar": false, "nearest_neighbours_Å": {"Co–In": 2.51, "Ca–In": 3.75}, "neighbours": {"Ca": "12 In at 3.75 Å and 2 Ca at 4.18 Å", "Co": "9 In (3 at 2.51 and 6 at 2.83 Å) [tricapped trigonal prism]", "In1": "2 Co at 2.51 Å (180° apart) and 8 In at 3.09 Å", "In2": "2 Co at 2.83 Å, 8 In (4 at 3.09, 2 at 3.11 and 2 at 3.31 Å) and 2 Ca at 3.75 Å"}, "lowest_mixture_of_other_formulas": [{"formula": "CoIn3", "space_group": "P4_2/mnm", "share_of_atoms": 0.667, "formation_energy_eV_per_atom": -0.011, "structure_is_from": "the Materials Project"}, {"formula": "CaIn2", "space_group": "P6_3/mmc", "share_of_atoms": 0.25, "formation_energy_eV_per_atom": -0.594, "structure_is_from": "the Materials Project"}, {"formula": "In", "share_of_atoms": 0.083}], "energy_above_that_mixture_meV_per_atom": 51}, "structure": {"cell": {"a": 8.703, "c": 4.179}, "sites": [["Ca", "1a", 0, 0, 0], ["Co", "2c", "1/3", "2/3", 0], ["In", "3f", 0.5, 0, 0], ["In", "6m", 0.2066, 0.4132, 0.5]], "relaxed_in": "r²SCAN", "before_relaxation": {"source": "a calculated one from the Alexandria database", "space_group": "P6/mmm", "cell": {"a": 8.799, "c": 4.188}, "sites": [["Ca", "1a", 0, 0, 0], ["Co", "2c", "1/3", "2/3", 0], ["In", "3f", 0.5, 0, 0], ["In", "6m", 0.206, 0.412, 0.5]]}}, "notes_on_the_results": {"notes": ["The formation energy is relative to fcc Ca, ferromagnetic fcc Co (lower in r²SCAN than its usual form) and tetragonal In.", "The relaxed crystal is itself among the listed phases, one built by analogy with a form of CaCo₂Al₉.", "The magnetic order is undecided, since the lowest states are too close to rank with confidence. Only some starts reach its moments, and DFT often gives such a metal moments that the real one lacks, so this one's may not be real."]}, "run_times": {"relaxation_and_ground_state": ["The learned potential PET-OMat, first guess at the structure, which DFT may not use (12 atoms): 8 s on 4 vCPUs (AMD EPYC).", "r²SCAN single point, 8 runs (12 atoms): from 6 s (144 k-points, light settings) to 30 s (144 k-points, spin-polarised, light settings) on 4 vCPUs, summing to 1.9 min.", "r²SCAN single point, 6 runs (24 atoms, spin-polarised, light settings): from 7 s to 35 s (both of those: 80 k-points) on 16 vCPUs, summing to 2.2 min.", "r²SCAN relaxation, 6 runs: from 13 s (12 atoms, 225 k-points, spin-polarised, 5 steps) to 32 s (24 atoms, 6×6×6 k-mesh, spin-polarised, 4 steps) on 16 vCPUs, summing to 2.0 min.", "r²SCAN single point with band energies (24 atoms, 6×6×6 k-mesh, bands at 58 k-points, spin-polarised): 1.7 min on 16 vCPUs (Intel Xeon).", "Together these used 1.7 vCPU-hours."]}}